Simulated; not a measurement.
{"material": "amorphous Sn₇₅Al₁₇In₈ oxide", "nominal_atomic_percent": {"Al": 5.91, "In": 2.78, "O": 65.22, "Sn": 26.09}, "how_its_cells_were_made": "The learned potential PET-MAD-S 1.6 cooled 6 melts of about 100 atoms (starting temperature 3200 to 3900 K) at 71 to 86 K/ps, with its pressure corrected to DFT's, to 45% of their starting temperature, and then to 300 K in a few ps. VASP, in r²SCAN+rVV10 without spin, then relaxed each glass's atoms and volume at 0 K. Springs kept the hot anions from pairing. So fast a quench leaves more disorder than a real glass has, and the composition may really crystallise or unmix.", "cell": "Number 3 of 6. One cell's values scatter about the glass's.", "atoms_in_the_cell": {"Al": 6, "In": 2, "O": 64, "Sn": 26}, "structure": {"method": "A learned potential's quench, last relaxed in r²SCAN+rVV10 by our DFT code.", "cubic_cell_side_angstrom": 10.766, "positions_angstrom": {"Al": [[8.54, 6.92, 0.52], [10.52, 7.33, 9.57], [4.33, 2.63, 9.51], [10.76, 9.9, 4.26], [7.39, 9.51, 0.64], [2.76, 7.84, 9.58]], "In": [[0.13, 2.28, 9.58], [7.75, 0.85, 9.19]], "O": [[8.97, 6.51, 9.55], [2.63, 7.09, 0.52], [2.67, 7.37, 3.2], [0.71, 9.79, 6.02], [1.52, 0.22, 4.06], [1.37, 6.76, 9.11], [7.36, 4.87, 8.51], [4.53, 3.13, 7.66], [4.05, 9.91, 3.3], [4.31, 2.52, 0.62], [3.73, 4.79, 1.86], [8.6, 8.5, 1.63], [8.91, 10.63, 7.69], [5.96, 4.78, 0.45], [0.76, 5.18, 2.59], [10.42, 7.05, 0.65], [5.81, 10.27, 5.56], [7.21, 2.71, 1.46], [4.83, 1.73, 3.27], [3.17, 0.02, 1.12], [9.19, 5.25, 6.23], [3.39, 1.29, 6.02], [0.82, 4.15, 10.58], [6.07, 4.94, 3.26], [0.84, 0.83, 7.99], [10.22, 9.08, 9.82], [1.91, 2.49, 2.4], [4.93, 7.26, 1.88], [8.58, 5.13, 0.88], [6.59, 10.1, 9.87], [6.24, 2.63, 9.43], [4.36, 6.9, 9.23], [6.58, 1.18, 7.24], [8.85, 2.54, 9.69], [9.1, 3.71, 4.19], [6.25, 4.29, 5.8], [9.87, 2.57, 1.68], [6.94, 7.8, 0.0], [6.61, 8.69, 3.83], [8.7, 0.12, 0.36], [4.72, 9.12, 7.5], [9.02, 9.73, 4.98], [4.26, 0.8, 8.98], [9.96, 10.67, 2.71], [1.33, 9.03, 1.62], [8.44, 2.62, 6.78], [7.67, 7.06, 5.49], [3.97, 9.07, 10.37], [1.42, 3.01, 5.74], [10.21, 1.46, 5.44], [2.44, 2.25, 9.75], [1.94, 9.31, 8.88], [4.67, 6.91, 5.29], [3.6, 4.31, 4.33], [0.14, 3.79, 8.02], [10.12, 7.73, 7.69], [7.52, 1.15, 4.07], [0.72, 0.6, 10.72], [10.59, 8.17, 3.67], [2.6, 5.22, 7.14], [6.77, 10.66, 1.84], [6.88, 7.82, 7.71], [3.44, 4.5, 9.94], [8.68, 6.15, 3.23]], "Sn": [[8.54, 8.12, 3.74], [10.74, 9.67, 7.89], [7.63, 5.11, 4.66], [9.75, 4.4, 2.37], [1.71, 4.83, 8.81], [3.46, 8.73, 1.7], [5.95, 8.22, 5.86], [8.47, 1.26, 2.18], [0.92, 7.11, 2.23], [6.61, 3.32, 7.45], [4.43, 6.0, 0.3], [8.37, 0.71, 5.91], [4.23, 6.06, 3.57], [1.37, 0.97, 5.99], [5.91, 10.66, 3.59], [10.45, 9.93, 0.88], [3.32, 3.73, 6.13], [4.75, 0.33, 7.11], [5.68, 8.45, 9.23], [2.59, 0.16, 9.95], [7.57, 3.92, 10.4], [2.96, 0.92, 2.87], [8.45, 6.53, 7.6], [10.16, 3.47, 6.11], [5.42, 3.39, 2.08], [2.44, 3.47, 0.82]]}}, "density": {"method": "The volume that VASP's r²SCAN+rVV10 gave after the learned potential's quench.", "known_error": "It was 4% from the measured density (root mean square) in 45 oxide glasses and dense films.", "g_per_cm3": 5.99}, "thermal_conductivity": {"method": "Calculated by the harmonic theory of Allen and Feldman, in r²SCAN+rVV10 without spin, by our plane-wave PAW DFT code. That relaxed the cell's atoms again at its volume, to 0.003 eV/Å, and found its force constants by perturbation theory, at 500 eV and Γ. They were interpolated to 4×4×4 wavevectors, with the long-ranged forces of the Born charges. A mode's diffusivity sums its couplings to the others by the heat flux, and we gave that sum's delta function a Gaussian's standard deviation of 1.2 meV, which is four spacings of the lower half of the modes. The modes have Bose–Einstein statistics, and the structure is frozen at every temperature. Anharmonicity, the long free paths of sound waves, any electrons' heat and a film's interfaces are left out.", "known_error": "It usually reads low, and it failed its check on films. For about 55 bulk oxide glasses at room temperature, it gave a median 0.8 of the measured value, and 0.65 to 1.1 for eight in ten. About a quarter of those were measured as diffusivities, which we multiplied by our own heat capacities. For 19 oxide and nitride films the median was 0.8 too, but that range was 0.5 to 1.6, and it predicted the changes between one laboratory's films no better than assuming none. In–Zn and In–Ga–Zn oxides read 0.45 to 0.75, and no oxide of Hf or Zr could be checked. Other temperatures are nearly unchecked, and the cold values can be much lower still, as Si₃N₄'s was at 100 K.", "at_300_k_w_per_m_k": 0.768, "along_x_y_and_z_at_300_k_w_per_m_k": [0.771, 0.777, 0.758], "by_temperature_w_per_m_k": {"100 K": 0.391, "150 K": 0.533, "200 K": 0.638, "250 K": 0.714, "300 K": 0.768, "400 K": 0.836, "500 K": 0.874, "600 K": 0.896}}, "dielectric_response": {"method": "Perturbation theory in r²SCAN+rVV10 by our DFT code, on a shifted 2×2×2 mesh, with the ions' part from the harmonic modes at Γ. One soft mode can dominate that part in a cell.", "known_error": "These weren't themselves checked against measurements. In 356 oxide cells both constants were a median 2% above those of a method in VASP, whose static constant erred by about 25% against measured oxides. That one was 1.6 to 1.8 times too high for five of nine films with much La or Zr, and only 0.4 to 0.6 of the four highest measured constants, those of Nb₂O₅, SrTa₂O₆, LaLuO₃ and a bismuth borate.", "electronic_dielectric_constant": 3.95, "static_dielectric_constant": 11.8, "mean_born_charges_e": {"Al": 2.97, "In": 3.29, "O": -2.03, "Sn": 4.05}}, "run_times": ["r²SCAN+rVV10 relaxation, perturbation theory with a field and Allen–Feldman sums in our DFT code (98 atoms): 594 s on 16 vCPUs (AMD EPYC)."]}